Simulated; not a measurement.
{"formula": "NiGaBO4", "space_group": "Cmcm", "property": "relaxed structure and formation energy", "method": {"name": "r²SCAN+U (U = 2.4 eV on Ni)", "program": "dft", "known_error": "On oxides and halides with a U in our tests, it missed measured formation enthalpies by 0.03 eV per atom and volumes by 1% on average. Its competing phases and elements may have used any of our builds. Put on one zero, their energies agreed within 0.13 meV per atom in nine of ten, but about one magnetic run in fifty ended in another state."}, "notes": ["A learned potential took the relaxation's first steps, and DFT finished it. No distortion of lower symmetry was looked for, except any that an order of spins or orbitals brings, so the crystal may be unstable against one.", "The hull is built from a list of measured and predicted phases of these elements, in the same method. Most of those were relaxed by a learned potential and then loosely by DFT, which in a few left the potential's cell as it was.", "The energies of the metals with a U, and of O₂, F₂ and Cl₂, each have a shift that is fitted to measured formation enthalpies.", "A label such as O1 counts that element's sites, in the structure's order.", "Our list of phases has no other structure of this formula, so none was compared.", "Its gap is called direct or indirect in the zone of the magnetic cell, which is twice as large as the crystal's primitive cell and folds its bands.", "In our tests on oxides of divalent Mn or Ni, the gap in r²SCAN with a U was mostly too narrow, by up to 1.8 eV.", "r²SCAN+U can choose the wrong magnetic order, or give one to a crystal that really has none."], "structure": {"cell": {"a": 5.4, "b": 8.215, "c": 5.637}, "sites": [["Ni", "4a", 0, 0, 0], ["Ga", "4c", 0, 0.3483, 0.25], ["B", "4c", 0, 0.6498, 0.25], ["O", "8f", 0, 0.2486, 0.5403], ["O", "8g", 0.219, 0.529, 0.25]], "relaxed_in": "r²SCAN+U (U = 2.4 eV on Ni)", "before_relaxation": {"source": "a calculated one from the Alexandria database", "space_group": "Cmcm", "cell": {"a": 5.447, "b": 8.308, "c": 5.683}, "sites": [["Ni", "4a", 0, 0, 0], ["Ga", "4c", 0, 0.3485, 0.25], ["B", "4c", 0, 0.6499, 0.25], ["O", "8f", 0, 0.2483, 0.5409], ["O", "8g", 0.2189, 0.5296, 0.25]]}}, "values": {"formation_energy_eV_per_atom": -2.024, "energy_above_hull_meV_per_atom": 93, "band_gap_eV": 3.39, "gap_is_direct": false, "least_direct_gap_eV": 3.61, "density_g_per_cm3": 5.4, "volume_Å3_per_atom": 8.93, "magnetic_order": "antiferromagnetic", "kind_of_order_is_decided_in_this_method": true, "net_moment_μB_per_formula_unit": 0.0, "dimensions_of_bonding": 3, "is_polar": false, "nearest_neighbours_Å": {"B–O": 1.45, "Ga–O": 1.83, "Ni–O": 2.05}, "neighbours": {"Ni": "6 O (2 at 2.05 and 4 at 2.08 Å) [NiO₆ octahedron, angles 87 to 93°]", "Ga": "4 O (2 at 1.83 and 2 at 1.90 Å) [GaO₄, with angles of 77, 110 and 127°]", "B": "4 O (2 at 1.45 and 2 at 1.54 Å)", "O1": "1 B at 1.45 Å, 1 Ga at 1.83 Å (B–O–Ga 118°) and 1 Ni at 2.05 Å", "O2": "1 B at 1.54 Å, 1 Ga at 1.90 Å and 2 Ni at 2.08 Å"}, "shortest_distances_of_other_pairs_Å": {"Ni–Ni": 2.82, "Ni–Ga": 3.19, "Ga–Ga": 3.76}, "lowest_mixture_of_other_formulas": [{"formula": "Ni2GaO2(BO3)", "space_group": "Pbam", "share_of_atoms": 0.643, "formation_energy_eV_per_atom": -1.942, "structure_is_from": "the Materials Project"}, {"formula": "GaBO3", "space_group": "R-3c", "share_of_atoms": 0.357, "formation_energy_eV_per_atom": -2.432, "structure_is_from": "the Materials Project"}], "energy_above_that_mixture_meV_per_atom": 93}, "notes_on_the_results": {"notes": ["Through its 6 O, Ni shares edges with 2 Ni, and corners with 6 Ga and 6 B. Through its 4 O, Ga shares an edge with 1 B, and corners with 6 Ni and 2 B. Through its 4 O, B shares an edge with 1 Ga, and corners with 6 Ni and 2 Ga.", "The formation energy is relative to Ni's fitted energy, α-Ga, α-rhombohedral B and O₂'s fitted energy.", "Occupations of the d shells' natural orbitals, out of 1 for each spin, with U = 2.4 eV on Ni: Ni, majority 1.00 × 5 and minority 1.00 × 3, 0.14, 0.13."]}, "run_times": {"relaxation_and_ground_state": ["The learned potential PET-OMat, first guess at the structure, which DFT may not use (14 atoms): 9 s on 4 vCPUs (AMD EPYC).", "r²SCAN+U single point, 13 runs: from 7 s (14 atoms, 48 k-points, light settings) to 20 s (28 atoms, 32 k-points, spin-polarised, light settings) on 4 vCPUs (AMD EPYC), summing to 2.9 min.", "r²SCAN+U single point, 3 runs (spin-polarised): from 7 s (14 atoms, 300 k-points) to 20 s (28 atoms, 192 k-points) on 16 vCPUs (AMD EPYC), summing to 37 s.", "r²SCAN+U relaxation (14 atoms, 72 k-points, spin-polarised, 6 steps): 10 s on 16 vCPUs (AMD EPYC).", "r²SCAN+U single point with band energies, 3 runs (28 atoms, 192 k-points, spin-polarised): from 19 s (bands at 10 k-points) to 34 s (bands at 89 k-points) on 16 vCPUs (AMD EPYC), summing to 73 s.", "Together these used 44 vCPU-minutes."]}}